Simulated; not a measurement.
{"formula": "Ag2AtF·H2O", "space_group": "P2_1", "property": "effective masses", "method": {"name": "r²SCAN+rVV10 without spin–orbit coupling or phonons, as the bare bands' conductivity masses, averaged over each edge's carriers at 300 K", "program": "The DFT code and BoltzTraP2 26.3.1", "known_error": "Without spin–orbit coupling, masses in compounds of Tl, Pb, Bi, Po or At can be far off, and in our tests on two lead chalcogenides were about four times the measured ones or more."}, "notes": ["A carrier's mass is the harmonic mean over directions.", "The distance to the next band is the least at one k-point, among the states within 0.1 eV of the edge.", "Spin–orbit coupling on its heavy atoms can change the masses markedly.", "The remaining notes are on the crystal's structure and ground state.", "Nearly all the compounds of At from which the hull is built are copies of like elements' compounds, so a missing competing phase is likelier than usual.", "Spin–orbit coupling, left out unless a result names it, is strong in At. In our r²SCAN tests it raised four astatides' formation energies by 0.2 eV per At atom, lowered KAtF₄'s by as much, and narrowed the astatides' gaps by up to 0.9 eV.", "The ground state's two gaps alone don't show whether spin–orbit coupling has inverted the bands.", "r²SCAN+rVV10 puts Cu's and Ag's filled d levels too high, so such a compound's gap is typically 0.6 to 1.1 eV too narrow, and can close.", "With spin–orbit coupling a gap in r²SCAN+rVV10 is usually too narrow, unless the bands are inverted, so it needn't be nearer the real one than the gap without."], "caution": "The crystal's structure or ground state is in some doubt; see the notes after the results.", "values": {"electron_mass_mₑ": 0.2, "electron_masses_by_direction_mₑ": {"along b": 0.14, "at 14° from a": 0.2, "at 14° from the normal to the ab plane": 0.42}, "electron_density_of_states_mass_mₑ": 0.22, "effective_density_of_conduction_states_at_300_K_per_cm3": 2.6e+18, "conduction_bottom_at": "Γ", "distance_to_the_next_conduction_band_eV": 1.94, "hole_mass_mₑ": 0.55, "hole_masses_by_direction_mₑ": {"along b": 0.2, "at 3° from a": 2.3, "at 3° from the normal to the ab plane": 8.8}, "hole_density_of_states_mass_mₑ": 1.4, "effective_density_of_valence_states_at_300_K_per_cm3": 4.3e+19, "valence_top_at": "Γ", "distance_to_the_next_valence_band_eV": 0.33}, "structure": {"cell": {"a": 4.716, "b": 7.906, "c": 6.086, "beta": 96.77}, "sites": [["Ag", "2a", -0.0144, 0, 0.2108], ["Ag", "2a", 0.0708, 0.1328, 0.7944], ["O", "2a", 0.2494, 0.4807, 0.4775], ["H", "2a", 0.2886, 0.3582, 0.4612], ["H", "2a", 0.434, 0.5436, 0.4974], ["At", "2a", 0.3529, 0.8044, -0.0304], ["F", "2a", 0.2969, 0.1575, 0.4748]], "relaxed_in": "r²SCAN+rVV10", "starting_structure": "a guess, made by putting other elements into another crystal's structure, with its cell estimated from like compounds, by learned potentials and a fit to DFT's volumes"}, "ground_state": {"method": "r²SCAN+rVV10", "program": "dft", "energy_above_hull_meV_per_atom": 0, "magnetic_order": "none"}, "notes_on_the_results": {"notes": ["The remaining notes are on the crystal's structure and ground state.", "The crystal's relaxation moved far from the starting structure.", "The crystal's strongest bonds, judged by their lengths, formed layers before its relaxation, and now form a three-dimensional network."]}, "run_times": {"this_property": ["r²SCAN+rVV10 single point with band energies, 6 runs (14 atoms, 120 k-points): from 11 s (bands at 13 k-points) to 38 s (bands at 320 k-points) on 16 vCPUs (AMD EPYC), summing to 2.6 min.", "BoltzTraP2, band interpolation and Boltzmann transport (14 atoms, 3 bands, 609 irreducible k-points): 29 s on 4 vCPUs (AMD EPYC).", "Together these used 43 vCPU-minutes."]}}